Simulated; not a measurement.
{"formula": "HfRhAl5", "space_group": "P4/mmm", "property": "optical response and colour of a metal", "method": {"name": "r²SCAN", "program": "dft", "known_error": "In our tests on 21 metals, its reflectance near 633 nm missed the measured one by 4 percentage points in the median, but by 19 to 28 in copper, TiN and AuAl₂, and in an earlier test by 38 in VN."}, "notes": ["The spectrum is that of independent particles, without local fields or spin–orbit coupling. The free electrons' damping isn't calculated, but taken as 0.1 eV. The transitions between bands are smeared by 0.1 eV, and their lifetimes, which would smooth peaks and dips, are left out.", "A reflectance is a flat surface's at normal incidence, and the colour is that of its mirror reflection in daylight. They and ε are means over polarisations. The film is free-standing and has that mean ε, and the sunlight is AM1.5G. The sphere is far smaller than the wavelength, and a value for a range is a mean over photon energy.", "The lowest plasmon is taken as the first energy at which ε₁ rises through zero with an ε₂ under 2, or under 5 if that zero is sharp. The strongest peak of energy loss can lie far higher. Over 8 eV ε₁ often grazes zero, so the plasmon can be many eV wide, and another zero could have counted. Its energy hasn't been tested against measurement."], "values": {"unscreened_plasma_energy_of_free_electrons_eV": 5.38, "least_unscreened_plasma_energy_over_polarisations_eV": 4.23, "polarisation_of_plasmon_and_onset": "across c", "lowest_plasmon_eV": 16.91, "interband_onset_eV": null, "reflectance_percent": {"450 nm": 49, "550 nm": 52, "633 nm": 52, "650 nm": 52}, "permittivity_at_633_nm": {"ε1": 3.0, "ε2": 21}, "interband_ε2": {"0.5 eV": 13, "0.75 eV": 20, "1 eV": 19, "1.25 eV": 17, "1.5 eV": 16, "2 eV": 20, "3 eV": 15, "5 eV": 11}, "colour_CIELAB": {"L*": 77, "a*": 0, "b*": 3, "C*": 3}, "sunlight_absorbed_by_an_opaque_piece_percent": 44, "daylight_through_a_10_nm_film_percent": 24, "width_of_hyperbolic_range_eV": 0.0, "absorption_of_a_small_sphere_in_water_um2_per_um3": {"400 to 700 nm": 14, "700 to 1350 nm": 6.5}, "mean_interband_ε2_from_800_to_2500_nm": 18}, "structure": {"cell": {"a": 4.17, "c": 6.704}, "sites": [["Hf", "1a", 0, 0, 0], ["Rh", "1b", 0, 0, 0.5], ["Al", "1c", 0.5, 0.5, 0], ["Al", "4i", 0, 0.5, 0.2961]], "relaxed_in": "r²SCAN", "starting_structure": "a calculated one from the Alexandria database"}, "ground_state": {"method": "r²SCAN", "program": "dft", "energy_above_hull_meV_per_atom": 13, "magnetic_order": "none"}, "notes_on_the_results": {"notes": ["The free electrons' plasma energy is 5.38 eV (5.9 across c and 4.2 along c). The plasmon is given for light polarised across c, where the crystal conducts best. That polarisation's ε₁ first rises through zero at 1.44 eV, but with an ε₂ of 16 that is too damped to count as a plasmon. The lowest zero that is sharp, or has little loss, is the plasmon at 16.91 eV.", "Up to 8 eV, the mean ε₂ of the transitions between bands has local peaks of 21 at 0.8 eV and 20 at 1.8 eV. For light polarised across c, the ε₂ of the transitions between bands is already over 1 at 0.3 eV, the lowest energy that is looked at, so no onset is given. A clear window, in which it stays under 1 just above the plasmon, is looked for only where the plasmon lies under 5 eV.", "At 633 nm, depending on the polarisation, it reflects 55% across c and 47% along c, a contrast of 7 points by the unrounded values.", "Between 0.5 and 5 eV, a small sphere of it in water absorbs with its most prominent peak at 1.44 eV, where its cross-section for each volume is 8.2 μm² per μm³ and ε is 0.18 + 16i for the polarisation that absorbs most. By 5 eV that cross-section has risen further, to 49. The sphere's plasmon needs ε₁ near −3.5 and a small ε₂.", "From 1.97 eV to 3.03 eV, ε₁ is negative for one polarisation and positive for another, and that is the widest of several such stretches. But to count as hyperbolic it has to be larger in size than ε₂ in both, and no such range is 0.05 eV wide. Within that stretch it comes nearest at 2.76 eV, where ε is −1.2 + 14i across c and 4.0 + 17i along c."]}, "run_times": {"this_property": ["r²SCAN single point with independent-particle optics (7 atoms, 512 k-points, 76 bands, k·p interpolation between the k-points): 48 s on 4 vCPUs (AMD EPYC)."]}}